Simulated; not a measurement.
{"formula": "Zr2MnRu", "space_group": "Fm-3m", "property": "relaxed structure and formation energy", "method": {"name": "r²SCAN", "program": "dft", "known_error": "On magnetic metals in our tests, it missed measured formation enthalpies by 0.08 eV per atom and volumes by 2% on average. Its competing phases and elements may have used any of our builds. Put on one zero, their energies agreed within 0.13 meV per atom in nine of ten, but about one magnetic run in fifty ended in another state."}, "notes": ["A learned potential took the relaxation's first steps, and DFT finished it. No distortion of lower symmetry was looked for, except any that an order of spins or orbitals brings, so the crystal may be unstable against one.", "The hull is built from a list of measured and predicted phases of these elements, in the same method. Most of those were relaxed by a learned potential and then loosely by DFT, which in a few left the potential's cell as it was.", "In our tests the cohesive energies of 22 transition metals missed by 0.4 eV per atom on average, and a compound carries its elements' errors in proportion.", "The states at the Fermi level are averaged over about 0.1 eV.", "The formation energy is relative to ω-Zr (lower in r²SCAN than its usual form), antiferromagnetic δ-Mn (lower in r²SCAN than its usual form) and hcp Ru.", "Our list of phases has no other structure of this formula, so none was compared.", "r²SCAN can give a metal moments that are too large, or that the real one lacks, and can choose the wrong order."], "structure": {"cell": {"a": 6.581}, "sites": [["Zr", "8c", 0.25, 0.25, 0.25], ["Mn", "4a", 0, 0, 0], ["Ru", "4b", 0.5, 0.5, 0.5]], "relaxed_in": "r²SCAN", "before_relaxation": {"source": "a calculated one from the Alexandria database", "space_group": "Fm-3m", "cell": {"a": 6.475}, "sites": [["Zr", "8c", 0.25, 0.25, 0.25], ["Mn", "4a", 0, 0, 0], ["Ru", "4b", 0.5, 0.5, 0.5]]}}, "values": {"formation_energy_eV_per_atom": -0.297, "energy_above_hull_meV_per_atom": 127, "cohesive_energy_eV_per_atom": 5.52, "band_gap_eV": 0.0, "states_at_fermi_level_per_eV_per_atom": 0.94, "unenhanced_sommerfeld_coefficient_mJ_per_K2_per_mol_of_atoms": 2.23, "density_g_per_cm3": 7.89, "volume_Å3_per_atom": 17.82, "magnetic_order": "ferromagnetic", "kind_of_order_is_decided_in_this_method": true, "net_moment_μB_per_formula_unit": 2.26, "dimensions_of_bonding": 3, "is_polar": false, "nearest_neighbours_Å": {"Zr–Mn": 2.85, "Zr–Ru": 2.85}, "neighbours": {"Zr": "4 Mn at 2.85 Å, 4 Ru at 2.85 Å and 6 Zr at 3.29 Å", "Mn": "8 Zr at 2.85 Å and 6 Ru at 3.29 Å", "Ru": "8 Zr at 2.85 Å and 6 Mn at 3.29 Å"}, "lowest_mixture_of_other_formulas": [{"formula": "ZrRu", "space_group": "Pm-3m", "share_of_atoms": 0.5, "formation_energy_eV_per_atom": -0.72, "structure_is_from": "the Materials Project"}, {"formula": "ZrMn2", "space_group": "P6_3/mmc", "share_of_atoms": 0.375, "formation_energy_eV_per_atom": -0.171, "structure_is_from": "the Materials Project"}, {"formula": "Zr", "share_of_atoms": 0.125}], "energy_above_that_mixture_meV_per_atom": 127}, "notes_on_the_results": {"notes": ["The relaxed crystal is itself among the listed phases, one built by analogy with a form of Zr₂TcRu."]}, "run_times": {"relaxation_and_ground_state": ["The learned potential PET-OMat, first guess at the structure, which DFT may not use (4 atoms): 10 s on 4 vCPUs (AMD EPYC).", "r²SCAN single point (4 atoms, 5×5×5 k-mesh, spin-polarised): 5 s on 4 vCPUs (AMD EPYC).", "r²SCAN relaxation (4 atoms, 8×8×8 k-mesh, spin-polarised, 6 steps): 13 s on 4 vCPUs (AMD EPYC).", "r²SCAN relaxation, 3 runs (spin-polarised): from 11 s (4 atoms, 14×14×14 k-mesh, 5 steps) to 23 s (16 atoms, 147 k-points, 6 steps) on 16 vCPUs (AMD EPYC), summing to 54 s.", "r²SCAN single point, 6 runs (spin-polarised): from 5 s (4 atoms, 9×9×9 k-mesh, light settings) to 46 s (8 atoms, 640 k-points) on 4 vCPUs, summing to 1.9 min.", "r²SCAN single point, 2 runs (16 atoms, 216 k-points, spin-polarised, light settings): 10 to 13 s each on 16 vCPUs (AMD EPYC).", "r²SCAN single point with band energies (4 atoms, 14×14×14 k-mesh, bands at 108 k-points, spin-polarised): 29 s on 4 vCPUs (Intel Xeon 6975P-C).", "Together these used 32 vCPU-minutes."]}}